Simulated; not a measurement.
{"film": "amorphous In–Zn oxide (In:Zn = 1:5)", "defect": "one H in an oxygen vacancy", "method": "Plane-wave PAW DFT in VASP 6.6.1, with the potentials In_d, Ga_d_GW, Zn, O and H, at 450 eV, in a periodic amorphous cell of about 72 metal atoms, made self-consistent at the one k-point (¼, ¼, ¼). Each run begins with a rough one in PBEsol, which in a charged cell gives a BRMIX warning, as it starts from neutral atoms. Every run is a single point at a structure that r²SCAN relaxed in our DFT code, in a cell that a learned potential had quenched. A defect's structure is a minimum from a search about one site. It needn't be the lowest there, nor its charge the stable one. The cell has one defect for about 100 O, and a uniform background cancels any charge. Its O are matched to the perfect film's by the least movement, which also names any vacant site, and a distance from the defect is from the nearest of that site and its H. r²SCAN and LAK are meta-GGAs, and HSE06 is a screened hybrid. A shift is a core electron's binding energy, as XPS sees it, less its element's mean in the perfect cell. An initial-state shift has no hole, and is that of the depth of r²SCAN's 1s level, for the metals too. A shift with the hole comes from the cost in total energy of taking an electron from one atom's O 1s, In 3d, Ga 2p or Zn 2p shell and out of the cell, while the valence electrons relax, without spin, and the atoms and the other core electrons are held. That cost less the 1s level's depth is set against its mean over eight O, or two atoms of that metal, drawn at random from the perfect cell, and the difference is added to the initial-state shift. A defect's cell is aligned with the perfect one on the levels of the half of the atoms that lie furthest from the defect. The atoms described are any hydroxyl's O, the nearest metal to any H on metal and, where electrons are trapped, the nearby metal or pair of metals whose spheres gain most s electrons in r²SCAN. Beside an H, those must also match the metals that hold the electrons in our DFT code. If that leaves no O or no metal, the most changed one is added, which is that within 4 Å whose 1s level the defect moves most, up or down. In, Ga and Zn count as bonded to O within 2.65, 2.35 and 2.5 Å, and to H within 2.45, 2.2 and 2.25, and H to O within 1.3.", "film's_making": "The film is modelled by 6 cubic, periodic and stoichiometric cells of 150 atoms, with no surface and no hydrogen of their own. A learned potential cooled each from a melt, at 30 K/ps from 1,900 to 700 K, at no pressure. Most compositions were cooled more slowly, but those like this one then tend to crystallise. 2 more of this film's cells were dropped for beginning to crystallise. r²SCAN relaxed the cells to zero pressure, though a cube keeps a shear stress of about 1 GPa, and aged them: it put a vacancy (neutral, and +2) or a proton at each O, or a hydride beside each metal atom, relaxed, undid that and relaxed again, and kept any form that was over 0.04 eV lower with no O–O or metal–metal bond. A wider search can still find lower ones. A sputtered or ALD film isn't made so, and its structure may differ.", "known_errors": "An initial-state shift can have the wrong sign beside a defect: in our first 450 or so defects, r²SCAN's hole added 0.4 to 1.0 eV at a hydroxyl, and took 0.3 to 1.0 eV from a metal with trapped electrons, 0.2 ± 0.1 from a hydride's metal and 0.1 ± 0.2 from an O beside a vacancy. Beside a charged defect that was alone, with no free carriers, the shifts would be roughly 0.2 eV higher for each positive charge and lower for each negative one, which can be 100% of them, and that isn't added. The few drawn atoms leave the zero of the shifts with a hole unsure by about 0.04 eV, or 8% of a shift of 0.5 eV. In five defects' cells, a cutoff of 600 eV or four k-points moved r²SCAN's shifts by at most 0.01 eV, or 2% of their mean size. Between gases, such shifts were within about 5% of those of PySCF with all electrons, though each metal had only two or three gases. No larger cell was tried, and no second code has repeated a film.", "lab_check": "Against hydroxyls' measured O 1s shifts in eight crystalline hydroxides and oxyhydroxides, r²SCAN's were 14% (0.16 eV) off on average, mostly too small, which passes our bar of 25%. LAK's and HSE06's were 12% off. In amorphous InGaZnO₄, ZnGa₂O₄ and ZnAl₂O₄, seven separations of O 1s from a metal's line, less the same in that metal's own oxide, were 92% (0.23 eV) off in r²SCAN, which misses that bar, though the sources themselves scatter by 0.1 to 0.3 eV. The shifts of metal–metal bonds in GaSe and InSe had the right sign and were 33% too small, but are too few for a test. No shift at a vacancy or a hydride was checked.", "series": "XPS shifts: single H atoms in oxygen vacancies in amorphous In–Zn oxide (In:Zn = 1:5)", "cell": {"name": "cell 6, site 99", "atoms_with_no_defect": "In12 Zn60 O78", "side_Å": 12.22, "film's_density_g/cm³": 5.92}, "charge": "−1", "hydrogen_is": "H on metal", "metals_about_the_vacant_site_in_the_perfect_film": "InZn3", "atoms_within_4_Å_of_the_defect_or_described_below,_by_their_numbers_in_this_cell,_xyz_in_Å": "the vacant site: 0.75 0.39 0.29; H 149: 0.00 0.00 0.00; Zn 55: 1.87 -0.83 0.69; Zn 16: -1.02 -1.11 -0.85; In 10: -1.16 1.31 0.50; Zn 22: 2.17 1.67 0.63; O 129: 1.45 -1.32 -1.56; O 106: 0.28 2.87 0.47; O 104: -1.69 -1.93 0.76; O 108: -2.35 0.50 -1.16; O 98: -0.95 0.75 2.61; Zn 36: 2.92 0.09 -1.58; O 77: 1.00 -1.80 2.31; Zn 33: 0.61 1.76 3.22; O 114: -1.07 -1.43 -2.72; O 145: 2.42 2.11 2.52; Zn 26: 0.84 3.25 -1.35; O 130: 2.10 1.94 -2.35; In 7: -1.02 -1.51 2.95; Zn 27: 0.76 -0.98 -3.43; O 137: -0.63 2.66 -2.51; O 148: 3.40 -2.14 1.03; In 2: -1.82 0.82 -3.18; Zn 58: 1.29 -3.25 -1.42; O 134: 3.46 2.97 -0.24; O 142: -2.55 2.75 0.93", "about_this_form": ["A wider search in r²SCAN has since found a lower form at this site and charge.", "In r²SCAN this form's highest filled level lies over the conduction edge or within 0.3 eV of it, so in a larger cell the band may take its electrons.", "Its H is bonded as at charge +1, and metals nearby trap the two further electrons. Except in Ga-rich films with no In, such forms nearly always lie over their site's form at +1 in HSE06, even with the Fermi level at the conduction edge."], "atoms": [{"line": "O 1s of atom 129", "is": "the most changed O within 4 Å", "neighbours_(and_how_many_O_each_metal_has)": "Zn at 1.95 Å (4 O), Zn at 2.02 Å (4 O), Zn at 2.03 Å (4 O), Zn at 2.34 Å (3 O)", "from_the_defect_Å": 2.5, "in_the_perfect_film": "Zn at 1.87 Å (3 O), Zn at 1.97 Å (4 O), Zn at 2.04 Å (4 O), Zn at 2.19 Å (5 O)", "moved_from_there_Å": 0.17, "initial-state_shift_in_r²SCAN_eV": -0.28, "of_which_the_change_from_the_perfect_film_eV": -0.57, "shift_with_the_hole_eV": {"r²SCAN": -0.56, "LAK": -0.61, "HSE06": -0.62}}, {"line": "Zn 2p of atom 16", "is": "the nearest metal to an H on metal", "neighbours": "O at 1.90, 1.92 and 2.12 Å; H at 1.73 Å; nearest metal In at 2.77 Å", "from_the_defect_Å": 1.73, "in_the_perfect_film": "O at 1.96, 1.99, 2.12, 2.19 and 2.23 Å; nearest metal Zn at 2.85 Å", "moved_from_there_Å": 0.42, "initial-state_shift_in_r²SCAN_eV": 0.45, "of_which_the_change_from_the_perfect_film_eV": 0.14, "shift_with_the_hole_eV": {"r²SCAN": 0.06, "LAK": 0.02, "HSE06": 0.03}}, {"line": "Zn 2p of atom 22", "is": "a metal with a share of the trapped electrons", "neighbours": "O at 1.96, 2.03 and 2.24 Å; nearest metal Zn at 2.52 Å", "from_the_defect_Å": 1.94, "in_the_perfect_film": "O at 1.98, 1.99, 2.04 and 2.04 Å; nearest metal Zn at 2.87 Å", "moved_from_there_Å": 0.55, "s_electrons_gained_in_r²SCAN": 0.12, "initial-state_shift_in_r²SCAN_eV": 0.41, "of_which_the_change_from_the_perfect_film_eV": 0.35, "shift_with_the_hole_eV": {"r²SCAN": -0.42, "LAK": -0.48, "HSE06": -0.54}}, {"line": "Zn 2p of atom 55", "is": "a metal with a share of the trapped electrons", "neighbours": "O at 2.05, 2.08 and 2.34 Å; H at 2.16 Å; nearest metal Zn at 2.52 Å", "from_the_defect_Å": 1.7, "in_the_perfect_film": "O at 1.89, 1.96 and 1.97 Å; nearest metal Zn at 2.74 Å", "moved_from_there_Å": 0.52, "s_electrons_gained_in_r²SCAN": 0.05, "initial-state_shift_in_r²SCAN_eV": 0.62, "of_which_the_change_from_the_perfect_film_eV": -0.26, "shift_with_the_hole_eV": {"r²SCAN": -0.21, "LAK": -0.25, "HSE06": -0.32}}], "other_atoms_within_4_Å": {"columns": "the atom (and its neighbours), its distance from the defect in Å, its initial-state shift in r²SCAN, and the change in that from the perfect film, in eV", "rows": ["In 10 (4 O and 1 H, was 5 O) 1.82 0.15 0.10", "O 106 (InZn3) 2.54 -0.12 -0.08", "O 104 (InZn3) 2.67 -0.23 -0.28", "O 108 (In2Zn2) 2.67 -0.07 -0.20", "O 98 (In2Zn2) 2.88 0.45 -0.08", "Zn 36 (4 O, was 3 O) 2.88 -0.05 -0.69", "O 77 (InZn3) 2.99 -0.07 -0.28", "Zn 33 (4 O) 3.24 0.01 -0.07", "O 114 (In2Zn2) 3.26 -0.18 0.03", "O 145 (InZn3) 3.28 -0.13 -0.12", "Zn 26 (4 O) 3.31 -0.05 0.24", "O 130 (Zn4, was Zn3) 3.35 -0.18 0.50", "In 7 (6 O) 3.47 -0.06 -0.13", "Zn 27 (4 O) 3.64 0.07 -0.07", "O 137 (InZn3) 3.71 -0.70 -0.06", "O 148 (InZn3) 3.74 -0.17 -0.42", "In 2 (6 O) 3.75 0.09 0.09", "Zn 58 (4 O) 3.78 -0.11 -0.16", "O 134 (InZn3) 3.78 0.22 -0.24", "O 142 (InZn3) 3.86 -0.20 0.01"]}, "initial-state_shifts_in_r²SCAN_of_the_cell's_77_O": {"mean_change_from_the_perfect_film_of_the_13_within_4_Å_eV": -0.14, "greatest_eV": {"here": 0.47, "at_the_same_sites_in_the_perfect_film": 0.56}, "number_over_+0.8_eV": {"here": 0, "at_the_same_sites_in_the_perfect_film": 0}}, "rough_addition_to_the_shifts_beside_the_defect_if_it_were_alone,_with_no_background_or_free_carriers,_as_a_point_charge_in_the_film's_calculated_static_permittivity_eV": -0.23, "mean_seconds_for_one_hole_on_16_vCPUs,_with_the_last_two_starting_from_r²SCAN's_orbitals": {"the start in PBEsol": 160, "r²SCAN": 239, "LAK": 346, "HSE06": 1746}, "run_times": ["r²SCAN ground state, with core levels and field gradients, in VASP, 2 runs (150 atoms): 409 to 516 s each on 16 vCPUs (AMD EPYC).", "single points with a core hole in r²SCAN, then LAK, then HSE06, in VASP, 4 runs (150 atoms): 1,844 to 2,932 s each on 16 vCPUs (AMD EPYC).", "LAK ground state, with core levels and field gradients, in VASP (150 atoms): 327 s on 16 vCPUs (AMD EPYC).", "HSE06 ground state, with core levels and field gradients, in VASP (150 atoms): 3,018 s on 16 vCPUs (Intel Xeon)."]}